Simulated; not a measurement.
{"material": "amorphous Ti₀.₆Hf₀.₄O₂ on Ge", "family": "amorphous insulators on silicon, germanium and other cubic channels", "design": {"channel": "Ge", "host": "Ti", "guest": "Hf", "share": 0.4, "nitrogen": 0}, "what": "one periodic stack of amorphous Ti₀.₆Hf₀.₄O₂ and Ge(001), with two interfaces", "formula": "Hf16Ti24Ge88O96", "method": "A stack is periodic, with two abrupt interfaces on Ge(001), and has no native oxide, interlayer, hydrogen or fixed charge. The insulator has just enough extra anions to take the electrons of the faces' cut bonds. The insulator was melted and quenched between the faces by the learned potential PET-MAD, with every mass set to 25 u, under restraints that keep the channel whole, its back bonds free of anions, the anions apart and the film unpolarised. Then r²SCAN relaxed it for up to about eight steps at one k-point, with the channel's inner planes held, and lined up the two sides by the potentials at their atoms. The insulator's edges are medians over 6 cells of the glass alone, which PET-MAD quenched and r²SCAN relaxed. They are from PBE0 with 1/ε∞ of exact exchange, in one snapshot of PET-MAD's zero-point and 300 K vibrations. The channel's edges are HSE06's at r²SCAN's lattice, with the valence edge raised as spin–orbit coupling raises r²SCAN's. The code is our DFT code, but for the channel's lattice and spin–orbit shift and the glass's ε∞, which are VASP's.", "check_against_measurements": {"summary": "This method failed its check, against internal photoemission from one group on 12 channels and photoemission from seven groups on silicon. Between channels, a change in the insulator's conduction edge over the channel's valence edge was 0.68 eV off (root mean square), where 0.5 was allowed and predicting no change gives 0.70. A change of insulator was 0.69 eV off for electrons, against 0.64, and 0.87 for holes, against 0.92. Without silica, both were about twice as far off as predicting no change. Against internal photoemission, the conduction edges of insulators other than silica lay 0.5 eV too low on silicon, on average, and 0.5 eV too high on germanium. Barriers for holes were 0.7 eV too high on average, and Al₂O₃'s and HfO₂'s on silicon 0.9 to 2.3 eV too high. Nine of the alloy channels weren't compared, SiGe among them. The channel's gap, which the barrier for electrons subtracts, is unchecked, as are the density, the permittivity and the bonds.", "properties": {}}, "caveats": ["The potential feels no long-range field, and it sets where the ions near the interface end up, and so the interface's dipole. Melting eight pairs again in r²SCAN moved their mean barriers by up to 0.7 eV, and the standard errors leave that out.", "A stack has a gap if r²SCAN gives it over 0.3 eV at its one k-point. The others are averaged in, and the mean is unsound if they are the majority.", "By our own rule, a cell is partly crystallised if its cations' strongest Bragg peak is over half a perfect crystal's. Glassy ones have 0.15 to 0.4 of it, and some lie between.", "The hybrid's gaps of these glasses can miss those of real films by about 2 eV either way. Silica's is 9.9 eV against a measured 8.9 (Afanas'ev and Stesmans, 2000)."], "this_stack": {"electron_barrier_ev": 1.179, "hole_barrier_ev": 3.115, "r2scan_gap_at_one_k_point_ev": 0.901}, "mean_of_all_stacks": {"electron_barrier_ev": 1.535, "hole_barrier_ev": 2.761, "percent_with_a_gap": 100.0}, "partly_crystallised": false, "strongest_bragg_peak_of_the_cations": 0.232, "mean_atom_of_the_channel_faces": {"bonds_to_insulator_anions": 2.062, "bonds_to_insulator_cations": 0.0, "bonds_along_the_face": 0.0, "share_with_under_four_bonds": 0.0}, "largest_force_left_ev_angstrom": 0.031, "quench_ps": 13.8, "structure_from_learned_potential": {"lattice_angstrom": [[11.361, 0.0, 0.0], [0.0, 11.361, 0.0], [0.0, 0.0, 30.494]], "sites_fractional": [["Ge", 0.0196, 0.0294, 0.4627], ["Ge", 0.2318, 0.2391, 0.4609], ["Ge", 0.0303, 0.5063, 0.4664], ["Ge", 0.2213, 0.7305, 0.4598], ["Ge", 0.5253, 0.0255, 0.4685], ["Ge", 0.7267, 0.2393, 0.4647], ["Ge", 0.5092, 0.5279, 0.4712], ["Ge", 0.7329, 0.7401, 0.4692], ["Ge", 0.1259, 0.3753, 0.4142], ["Ge", 0.3798, 0.1252, 0.4207], ["Ge", 0.1164, 0.8776, 0.4173], ["Ge", 0.3741, 0.6277, 0.4192], ["Ge", 0.6126, 0.3792, 0.422], ["Ge", 0.8702, 0.1315, 0.4191], ["Ge", 0.628, 0.8798, 0.4214], ["Ge", 0.8761, 0.6223, 0.4253], ["Ge", 0.9968, 0.2504, 0.3717], ["Ge", 0.2524, 0.9998, 0.3739], ["Ge", 0.9936, 0.7465, 0.3737], ["Ge", 0.2541, 0.5017, 0.3718], ["Ge", 0.4976, 0.2518, 0.3733], ["Ge", 0.7514, 0.0003, 0.3734], ["Ge", 0.5019, 0.7542, 0.3742], ["Ge", 0.7493, 0.5, 0.3762], ["Ge", 0.125, 0.125, 0.326], ["Ge", 0.375, 0.375, 0.326], ["Ge", 0.125, 0.625, 0.326], ["Ge", 0.375, 0.875, 0.326], ["Ge", 0.625, 0.125, 0.326], ["Ge", 0.875, 0.375, 0.326], ["Ge", 0.625, 0.625, 0.326], ["Ge", 0.875, 0.875, 0.326], ["Ge", 0.0, 0.0, 0.2794], ["Ge", 0.25, 0.25, 0.2794], ["Ge", 0.0, 0.5, 0.2794], ["Ge", 0.25, 0.75, 0.2794], ["Ge", 0.5, 0.0, 0.2794], ["Ge", 0.75, 0.25, 0.2794], ["Ge", 0.5, 0.5, 0.2794], ["Ge", 0.75, 0.75, 0.2794], ["Ge", 0.125, 0.375, 0.2328], ["Ge", 0.375, 0.125, 0.2328], ["Ge", 0.125, 0.875, 0.2328], ["Ge", 0.375, 0.625, 0.2328], ["Ge", 0.625, 0.375, 0.2328], ["Ge", 0.875, 0.125, 0.2328], ["Ge", 0.625, 0.875, 0.2328], ["Ge", 0.875, 0.625, 0.2328], ["Ge", 0.0, 0.25, 0.1863], ["Ge", 0.25, 0.0, 0.1863], ["Ge", 0.0, 0.75, 0.1863], ["Ge", 0.25, 0.5, 0.1863], ["Ge", 0.5, 0.25, 0.1863], ["Ge", 0.75, 0.0, 0.1863], ["Ge", 0.5, 0.75, 0.1863], ["Ge", 0.75, 0.5, 0.1863], ["Ge", 0.125, 0.125, 0.1397], ["Ge", 0.375, 0.375, 0.1397], ["Ge", 0.125, 0.625, 0.1397], ["Ge", 0.375, 0.875, 0.1397], ["Ge", 0.625, 0.125, 0.1397], ["Ge", 0.875, 0.375, 0.1397], ["Ge", 0.625, 0.625, 0.1397], ["Ge", 0.875, 0.875, 0.1397], ["Ge", 0.9992, 0.0026, 0.0911], ["Ge", 0.2516, 0.2441, 0.0913], ["Ge", 0.0064, 0.4972, 0.0918], ["Ge", 0.2503, 0.7503, 0.0912], ["Ge", 0.5044, 0.9976, 0.0896], ["Ge", 0.7469, 0.2493, 0.0924], ["Ge", 0.5038, 0.5007, 0.0924], ["Ge", 0.752, 0.7487, 0.0892], ["Ge", 0.1249, 0.3647, 0.0445], ["Ge", 0.3841, 0.1301, 0.0423], ["Ge", 0.1269, 0.8804, 0.0445], ["Ge", 0.385, 0.6282, 0.0462], ["Ge", 0.6297, 0.3792, 0.0451], ["Ge", 0.8686, 0.1259, 0.0449], ["Ge", 0.6252, 0.8697, 0.039], ["Ge", 0.891, 0.6284, 0.0444], ["Ge", 0.967, 0.2702, 0.9979], ["Ge", 0.2776, 0.9801, 0.9987], ["Ge", 0.9944, 0.772, 0.9944], ["Ge", 0.2742, 0.4813, 0.0063], ["Ge", 0.509, 0.2611, 0.9928], ["Ge", 0.7377, 0.0143, 0.9933], ["Ge", 0.4831, 0.758, 0.989], ["Ge", 0.7758, 0.488, 0.0015], ["O", 0.9129, 0.393, 0.8326], ["O", 0.2009, 0.3114, 0.9381], ["O", 0.3526, 0.1777, 0.6491], ["O", 0.8707, 0.1449, 0.8151], ["Ti", 0.0104, 0.6272, 0.744], ["O", 0.2715, 0.7956, 0.5077], ["Ti", 0.7055, 0.2302, 0.6256], ["O", 0.8522, 0.6856, 0.9036], ["O", 0.2981, 0.8074, 0.8921], ["O", 0.0654, 0.7457, 0.9445], ["Hf", 0.3493, 0.3571, 0.9096], ["O", 0.5369, 0.9343, 0.67], ["O", 0.3581, 0.0153, 0.8278], ["O", 0.2622, 0.3123, 0.5104], ["Ti", 0.1421, 0.4277, 0.7441], ["Ti", 0.4172, 0.568, 0.5811], ["Ti", 0.9908, 0.2082, 0.6156], ["O", 0.5582, 0.5667, 0.8744], ["Ti", 0.7431, 0.6021, 0.7618], ["O", 0.4671, 0.5222, 0.5275], ["O", 0.5008, 0.2632, 0.9324], ["O", 0.4651, 0.0111, 0.9103], ["Hf", 0.2347, 0.1435, 0.8191], ["O", 0.8333, 0.569, 0.5489], ["O", 0.3711, 0.8657, 0.98], ["Hf", 0.3513, 0.8814, 0.5536], ["O", 0.5083, 0.1373, 0.7026], ["Hf", 0.1375, 0.1654, 0.9146], ["O", 0.7568, 0.9751, 0.7835], ["O", 0.1306, 0.1301, 0.479], ["O", 0.8746, 0.8599, 0.9738], ["O", 0.3528, 0.6864, 0.6633], ["Hf", 0.6287, 0.3337, 0.7391], ["O", 0.7534, 0.0935, 0.6589], ["O", 0.4586, 0.9692, 0.516], ["O", 0.7253, 0.3972, 0.6034], ["O", 0.6249, 0.6291, 0.4746], ["O", 0.9697, 0.0316, 0.6126], ["O", 0.09, 0.2291, 0.8542], ["O", 0.3045, 0.1995, 0.8774], ["O", 0.3812, 0.9861, 0.6099], ["Ti", 0.8386, 0.8528, 0.9117], ["Ti", 0.7692, 0.7426, 0.6745], ["O", 0.1895, 0.956, 0.5738], ["O", 0.5315, 0.9473, 0.7705], ["Ti", 0.3221, 0.9654, 0.8915], ["O", 0.7572, 0.8981, 0.7007], ["O", 0.1647, 0.0502, 0.6687], ["O", 0.2122, 0.2958, 0.7022], ["O", 0.709, 0.17, 0.7468], ["Hf", 0.097, 0.1537, 0.7197], ["O", 0.6906, 0.2401, 0.8732], ["Hf", 0.6364, 0.8649, 0.8206], ["O", 0.9993, 0.1784, 0.9532], ["O", 0.5149, 0.7093, 0.9348], ["O", 0.709, 0.4848, 0.712], ["O", 0.2778, 0.4865, 0.5844], ["Ti", 0.2369, 0.079, 0.6202], ["Ti", 0.1417, 0.6142, 0.9191], ["O", 0.0406, 0.5047, 0.9038], ["O", 0.69, 0.8031, 0.8802], ["O", 0.2818, 0.1273, 0.7497], ["O", 0.0459, 0.5067, 0.7066], ["O", 0.6976, 0.5675, 0.961], ["Ti", 0.9802, 0.2676, 0.8135], ["Hf", 0.5131, 0.7649, 0.6472], ["Hf", 0.8122, 0.7234, 0.5775], ["Hf", 0.8611, 0.4019, 0.5573], ["O", 0.6357, 0.0333, 0.85], ["O", 0.2199, 0.8405, 0.8065], ["O", 0.7885, 0.6034, 0.6358], ["Hf", 0.4068, 0.6645, 0.8752], ["O", 0.1351, 0.6146, 0.4816], ["O", 0.7591, 0.5073, 0.8757], ["O", 0.0879, 0.5322, 0.7852], ["O", 0.6723, 0.7265, 0.7827], ["O", 0.1627, 0.0115, 0.8663], ["Hf", 0.1664, 0.3711, 0.5601], ["O", 0.6297, 0.1312, 0.4878], ["O", 0.4707, 0.7991, 0.8324], ["O", 0.2963, 0.5402, 0.9005], ["O", 0.8565, 0.6745, 0.7181], ["O", 0.072, 0.6982, 0.86], ["O", 0.4498, 0.3481, 0.7411], ["Hf", 0.626, 0.4021, 0.8494], ["Ti", 0.3691, 0.4411, 0.7938], ["Ti", 0.3723, 0.8744, 0.7926], ["O", 0.6401, 0.3189, 0.6704], ["O", 0.9794, 0.7862, 0.5654], ["O", 0.8789, 0.607, 0.7939], ["Ti", 0.3576, 0.228, 0.713], ["O", 0.9452, 0.9103, 0.8778], ["Ti", 0.0254, 0.9321, 0.5671], ["O", 0.9826, 0.2179, 0.6718], ["O", 0.01, 0.3698, 0.5954], ["O", 0.795, 0.3217, 0.5056], ["O", 0.9535, 0.0202, 0.718], ["Ti", 0.0901, 0.8501, 0.8436], ["O", 0.6021, 0.2667, 0.8024], ["O", 0.6612, 0.7773, 0.6117], ["O", 0.6558, 0.471, 0.7887], ["O", 0.7387, 0.9964, 0.9337], ["O", 0.3879, 0.4049, 0.976], ["O", 0.4439, 0.3827, 0.8478], ["O", 0.8726, 0.8331, 0.6374], ["O", 0.8438, 0.221, 0.5897], ["O", 0.6196, 0.6919, 0.6909], ["Ti", 0.9255, 0.0013, 0.7789], ["O", 0.0312, 0.2987, 0.756], ["Ti", 0.6845, 0.6356, 0.9074], ["O", 0.2902, 0.5173, 0.7382], ["Hf", 0.9274, 0.5624, 0.8584], ["O", 0.0291, 0.4274, 0.5175], ["O", 0.3653, 0.5852, 0.8168], ["O", 0.9855, 0.8659, 0.7953], ["Ti", 0.285, 0.6754, 0.7165], ["O", 0.4219, 0.7362, 0.5818], ["O", 0.8659, 0.3771, 0.9765], ["O", 0.1557, 0.2038, 0.5914], ["O", 0.9731, 0.9883, 0.5153], ["O", 0.1295, 0.7196, 0.7236], ["Hf", 0.6061, 0.1126, 0.9116], ["Ti", 0.7049, 0.1458, 0.8154], ["O", 0.249, 0.3363, 0.7959], ["Ti", 0.4867, 0.0783, 0.6437], ["O", 0.0757, 0.0911, 0.7836], ["Hf", 0.6357, 0.0136, 0.7251], ["O", 0.1817, 0.5718, 0.9751], ["O", 0.7547, 0.7949, 0.5216], ["O", 0.2353, 0.0318, 0.9451], ["O", 0.3714, 0.7899, 0.7412], ["Ti", 0.869, 0.9824, 0.665], ["O", 0.5317, 0.5472, 0.6234], ["Ti", 0.6745, 0.4945, 0.6499], ["O", 0.6265, 0.1358, 0.9802], ["O", 0.5785, 0.1552, 0.604]]}, "structure_after_r2scan": {"lattice_angstrom": [[11.361, 0.0, 0.0], [0.0, 11.361, 0.0], [0.0, 0.0, 30.494]], "sites_fractional": [["Ge", 0.02, 0.0283, 0.4632], ["Ge", 0.2307, 0.2369, 0.4615], ["Ge", 0.0316, 0.5067, 0.4666], ["Ge", 0.2211, 0.7297, 0.4603], ["Ge", 0.5255, 0.0253, 0.4689], ["Ge", 0.7265, 0.2377, 0.4651], ["Ge", 0.5129, 0.53, 0.4703], ["Ge", 0.7326, 0.7387, 0.4697], ["Ge", 0.1264, 0.3743, 0.415], ["Ge", 0.3799, 0.1253, 0.4217], ["Ge", 0.1166, 0.8767, 0.418], ["Ge", 0.3744, 0.6282, 0.4198], ["Ge", 0.6147, 0.3786, 0.4225], ["Ge", 0.8708, 0.1309, 0.42], ["Ge", 0.6284, 0.879, 0.4221], ["Ge", 0.8754, 0.6212, 0.4264], ["Ge", 0.9969, 0.2499, 0.3715], ["Ge", 0.2522, 0.9998, 0.3738], ["Ge", 0.9934, 0.7458, 0.3737], ["Ge", 0.2542, 0.5014, 0.3717], ["Ge", 0.4978, 0.252, 0.3732], ["Ge", 0.7515, 0.0001, 0.3732], ["Ge", 0.502, 0.7541, 0.3738], ["Ge", 0.7496, 0.4999, 0.3757], ["Ge", 0.125, 0.125, 0.326], ["Ge", 0.375, 0.375, 0.326], ["Ge", 0.125, 0.625, 0.326], ["Ge", 0.375, 0.875, 0.326], ["Ge", 0.625, 0.125, 0.326], ["Ge", 0.875, 0.375, 0.326], ["Ge", 0.625, 0.625, 0.326], ["Ge", 0.875, 0.875, 0.326], ["Ge", 0.0, 0.0, 0.2794], ["Ge", 0.25, 0.25, 0.2794], ["Ge", 0.0, 0.5, 0.2794], ["Ge", 0.25, 0.75, 0.2794], ["Ge", 0.5, 0.0, 0.2794], ["Ge", 0.75, 0.25, 0.2794], ["Ge", 0.5, 0.5, 0.2794], ["Ge", 0.75, 0.75, 0.2794], ["Ge", 0.125, 0.375, 0.2328], ["Ge", 0.375, 0.125, 0.2328], ["Ge", 0.125, 0.875, 0.2328], ["Ge", 0.375, 0.625, 0.2328], ["Ge", 0.625, 0.375, 0.2328], ["Ge", 0.875, 0.125, 0.2328], ["Ge", 0.625, 0.875, 0.2328], ["Ge", 0.875, 0.625, 0.2328], ["Ge", 0.0, 0.25, 0.1863], ["Ge", 0.25, 0.0, 0.1863], ["Ge", 0.0, 0.75, 0.1863], ["Ge", 0.25, 0.5, 0.1863], ["Ge", 0.5, 0.25, 0.1863], ["Ge", 0.75, 0.0, 0.1863], ["Ge", 0.5, 0.75, 0.1863], ["Ge", 0.75, 0.5, 0.1863], ["Ge", 0.125, 0.125, 0.1397], ["Ge", 0.375, 0.375, 0.1397], ["Ge", 0.125, 0.625, 0.1397], ["Ge", 0.375, 0.875, 0.1397], ["Ge", 0.625, 0.125, 0.1397], ["Ge", 0.875, 0.375, 0.1397], ["Ge", 0.625, 0.625, 0.1397], ["Ge", 0.875, 0.875, 0.1397], ["Ge", 0.9987, 0.0022, 0.0923], ["Ge", 0.2509, 0.2435, 0.0926], ["Ge", 0.0069, 0.4962, 0.093], ["Ge", 0.25, 0.7504, 0.0922], ["Ge", 0.504, 0.9973, 0.0903], ["Ge", 0.7463, 0.2488, 0.0932], ["Ge", 0.5029, 0.5012, 0.0934], ["Ge", 0.7528, 0.7483, 0.0902], ["Ge", 0.1228, 0.3619, 0.046], ["Ge", 0.3823, 0.1301, 0.0434], ["Ge", 0.1248, 0.8791, 0.0456], ["Ge", 0.3814, 0.626, 0.0472], ["Ge", 0.6274, 0.3786, 0.0462], ["Ge", 0.8681, 0.1245, 0.0461], ["Ge", 0.6244, 0.8676, 0.0402], ["Ge", 0.891, 0.6265, 0.0459], ["Ge", 0.9651, 0.2691, 0.9999], ["Ge", 0.2757, 0.9798, 0.0016], ["Ge", 0.9957, 0.767, 0.9968], ["Ge", 0.2714, 0.4768, 0.0091], ["Ge", 0.5038, 0.263, 0.9956], ["Ge", 0.7307, 0.0172, 0.997], ["Ge", 0.4798, 0.7571, 0.9923], ["Ge", 0.7751, 0.4869, 0.0045], ["O", 0.9119, 0.3906, 0.8343], ["O", 0.2037, 0.308, 0.9418], ["O", 0.3537, 0.1759, 0.651], ["O", 0.8705, 0.1427, 0.8166], ["Ti", 0.0084, 0.6245, 0.745], ["O", 0.2705, 0.7939, 0.509], ["Ti", 0.7077, 0.2274, 0.6265], ["O", 0.8534, 0.6833, 0.9058], ["O", 0.2977, 0.8053, 0.8962], ["O", 0.0685, 0.741, 0.9473], ["Hf", 0.3497, 0.3551, 0.9117], ["O", 0.5377, 0.9327, 0.6722], ["O", 0.3582, 0.0149, 0.8307], ["O", 0.2591, 0.3104, 0.5116], ["Ti", 0.1426, 0.4269, 0.7456], ["Ti", 0.4184, 0.5654, 0.5797], ["Ti", 0.9944, 0.2081, 0.6172], ["O", 0.5592, 0.564, 0.8775], ["Ti", 0.7419, 0.5999, 0.7632], ["O", 0.4643, 0.5163, 0.5266], ["O", 0.4998, 0.2614, 0.9351], ["O", 0.4631, 0.0115, 0.9134], ["Hf", 0.2353, 0.1423, 0.8212], ["O", 0.8347, 0.5672, 0.5522], ["O", 0.3676, 0.864, 0.984], ["Hf", 0.3509, 0.8802, 0.5538], ["O", 0.5088, 0.1342, 0.705], ["Hf", 0.1372, 0.1649, 0.9169], ["O", 0.7566, 0.9717, 0.7863], ["O", 0.1302, 0.1284, 0.4806], ["O", 0.8734, 0.8513, 0.9768], ["O", 0.3505, 0.6908, 0.6666], ["Hf", 0.6294, 0.3307, 0.741], ["O", 0.755, 0.0908, 0.6602], ["O", 0.458, 0.9691, 0.5169], ["O", 0.7243, 0.393, 0.604], ["O", 0.6232, 0.6329, 0.4818], ["O", 0.9724, 0.0291, 0.6146], ["O", 0.0886, 0.2263, 0.8562], ["O", 0.3032, 0.2011, 0.8791], ["O", 0.3831, 0.9826, 0.6117], ["Ti", 0.838, 0.8505, 0.9155], ["Ti", 0.7642, 0.7414, 0.6757], ["O", 0.191, 0.9558, 0.5753], ["O", 0.5316, 0.9442, 0.7735], ["Ti", 0.3209, 0.9624, 0.8946], ["O", 0.7597, 0.8964, 0.7035], ["O", 0.1682, 0.0475, 0.6708], ["O", 0.2141, 0.2953, 0.7047], ["O", 0.7088, 0.1652, 0.749], ["Hf", 0.0992, 0.1517, 0.7213], ["O", 0.6898, 0.2385, 0.8758], ["Hf", 0.6369, 0.8625, 0.8238], ["O", 0.9981, 0.1797, 0.9545], ["O", 0.5108, 0.7066, 0.9383], ["O", 0.7009, 0.4855, 0.7133], ["O", 0.279, 0.4862, 0.5853], ["Ti", 0.2384, 0.0762, 0.6215], ["Ti", 0.1417, 0.6092, 0.9215], ["O", 0.0399, 0.5005, 0.905], ["O", 0.6894, 0.8008, 0.8834], ["O", 0.2829, 0.1268, 0.7521], ["O", 0.0463, 0.5049, 0.7079], ["O", 0.6981, 0.5683, 0.964], ["Ti", 0.9803, 0.2657, 0.8154], ["Hf", 0.5101, 0.7649, 0.6474], ["Hf", 0.8125, 0.7233, 0.5783], ["Hf", 0.8626, 0.3993, 0.5578], ["O", 0.6363, 0.0308, 0.8532], ["O", 0.2204, 0.8402, 0.8112], ["O", 0.7843, 0.6005, 0.6381], ["Hf", 0.4087, 0.663, 0.879], ["O", 0.1357, 0.614, 0.4831], ["O", 0.7604, 0.5052, 0.8781], ["O", 0.0867, 0.5304, 0.7866], ["O", 0.6717, 0.7225, 0.7865], ["O", 0.1635, 0.0109, 0.8691], ["Hf", 0.1666, 0.3718, 0.5605], ["O", 0.6296, 0.1304, 0.4888], ["O", 0.4708, 0.7984, 0.8362], ["O", 0.2975, 0.5387, 0.9038], ["O", 0.8534, 0.6709, 0.7196], ["O", 0.071, 0.6955, 0.8621], ["O", 0.4511, 0.345, 0.7432], ["Hf", 0.6271, 0.3996, 0.8514], ["Ti", 0.369, 0.4415, 0.7964], ["Ti", 0.3734, 0.8732, 0.7961], ["O", 0.6456, 0.3137, 0.6725], ["O", 0.9807, 0.7867, 0.5692], ["O", 0.8784, 0.6039, 0.7954], ["Ti", 0.3596, 0.2263, 0.7147], ["O", 0.9477, 0.9074, 0.8829], ["Ti", 0.027, 0.9325, 0.568], ["O", 0.9865, 0.2182, 0.6736], ["O", 0.0111, 0.3682, 0.5965], ["O", 0.7922, 0.3193, 0.5072], ["O", 0.9546, 0.0195, 0.7196], ["Ti", 0.0898, 0.8485, 0.8469], ["O", 0.6025, 0.264, 0.8044], ["O", 0.6604, 0.7753, 0.6133], ["O", 0.6598, 0.4667, 0.7909], ["O", 0.7374, 0.9953, 0.9377], ["O", 0.3881, 0.4012, 0.9792], ["O", 0.4458, 0.3813, 0.8499], ["O", 0.8688, 0.8311, 0.6391], ["O", 0.8472, 0.2183, 0.5913], ["O", 0.6143, 0.6977, 0.6929], ["Ti", 0.9256, 0.0005, 0.7803], ["O", 0.0341, 0.2967, 0.7582], ["Ti", 0.6872, 0.6322, 0.9097], ["O", 0.2908, 0.5173, 0.741], ["Hf", 0.9279, 0.5607, 0.8601], ["O", 0.0279, 0.4275, 0.5183], ["O", 0.364, 0.5839, 0.8205], ["O", 0.9845, 0.8673, 0.7992], ["Ti", 0.2824, 0.675, 0.7191], ["O", 0.42, 0.7338, 0.5828], ["O", 0.8649, 0.377, 0.9792], ["O", 0.159, 0.2033, 0.5933], ["O", 0.9738, 0.9861, 0.5162], ["O", 0.1262, 0.7206, 0.727], ["Hf", 0.6057, 0.1116, 0.9142], ["Ti", 0.7045, 0.1421, 0.8172], ["O", 0.2488, 0.3374, 0.7991], ["Ti", 0.4873, 0.0764, 0.6454], ["O", 0.0762, 0.0888, 0.7854], ["Hf", 0.6348, 0.0093, 0.7273], ["O", 0.1771, 0.5644, 0.9774], ["O", 0.7619, 0.7945, 0.522], ["O", 0.2338, 0.0306, 0.9478], ["O", 0.3693, 0.7842, 0.7461], ["Ti", 0.8694, 0.9795, 0.6663], ["O", 0.5302, 0.5467, 0.6241], ["Ti", 0.6726, 0.4899, 0.6503], ["O", 0.623, 0.1357, 0.9831], ["O", 0.5785, 0.1538, 0.606]]}, "definitions": "The barrier for holes is the channel's valence edge less the insulator's, and that for electrons is the insulator's conduction edge less the channel's. By our own rule, the glass's valence edge passes over one filled level for every 20 anions, which in oxides usually puts it 0.2 to 0.7 eV under the highest, and with nitrogen can put it further. Its conduction edge passes over up to as many empty levels that are spread over fewer than ten atoms.", "run_times": ["r²SCAN and HSE06 on the channel's crystal in our DFT code (8 atoms): 44 s on 16 vCPUs (Intel Xeon).", "melt, quench and vibrations of the glass with PET-MAD, 6 runs (105 atoms): 894 to 1,101 s each on 4 vCPUs (Intel Xeon).", "r²SCAN relaxation of the glass in our DFT code, 6 runs (105 atoms): 194 to 494 s each on 16 vCPUs (AMD EPYC).", "levels of the glass in our DFT code, once with HSE06 and twice with dielectric-dependent PBE0, 6 runs (105 atoms): 345 to 821 s each on 16 vCPUs (AMD EPYC, Intel Xeon).", "melt and quench of the insulator on the channel with PET-MAD, 10 runs (224 atoms): 819 to 1,244 s each on 16 vCPUs (AMD EPYC, Intel Xeon).", "r²SCAN relaxation of the stack in our DFT code, 10 runs (224 atoms): 231 to 688 s each on 16 vCPUs (AMD EPYC, Intel Xeon)."]}